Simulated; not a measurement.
{"material": "Hf0.5Zr0.5O2 with Ga on 6.25% of the cation sites and compensating vacancies on 1.56% of the O sites, as a (001) film at +2% biaxial strain", "wanted": "its permittivity, stiffness and piezoelectric constants", "series": ["Hf0.5Zr0.5O2 with 2 X on cation sites and 1 anion vacancy, in a cell of 32 formula units, as a (001) film at +2% strain: the element X changes", "Hf0.5Zr0.5O2 with 2 Ga on cation sites and 1 anion vacancy, in a cell of 32 formula units, as a (001) film: the strain changes", "Fluorite oxides with 2 Ga on cation sites and 1 anion vacancy, in a cell of 32 formula units, as a (001) film at +2% strain: the host changes", "Hf0.5Zr0.5O2 with 2n Ga on cation sites and n anion vacancies, in a cell of 32 formula units, as a (001) film at +2% strain: the number n changes"], "method": "Plane-wave PAW DFT in our DFT code, at 0 K, in a neutral periodic cell of 32 formula units, Hf15Zr15Ga2O63, with a smooth cutoff centred at 570 eV (510 in HSE06). Structures were searched with the learned potential PET-MAD, and relaxed on the forces of r²SCAN+rVV10. The cations are in one fixed quasi-random arrangement. Vacancies and guest anions are on the lowest sites that a search of each stress-free phase found. The search for the tetragonal phase leans against forms in which Hf and Zr lose their eighth bond, so such a form can lie lower. The film is a bulk cell with no surfaces, whose plane is held at this strain from the same composition's stress-free polar phase (positive is tensile). It can stretch and shear out of that plane. The other phases are clamped to that plane, each in the lowest of the orientations that fit it best. One that wasn't found may last in an orientation that fits less well. Values in r²SCAN, PBEsol and LDA are each relaxed again in that functional, on its own lattice. Gaps are between the last filled and the first empty level on four k-points that include Γ, after a search for lower electronic states, and HSE06's are on the r²SCAN+rVV10 structures. Optical permittivities and Born charges are by perturbation theory, on k-points that our DFT code refines. The ions' harmonic response, the stiffness and the Berry phases are by finite differences on the k-point (¼, ¼, ¼).", "definitions": "Permittivities are relative and at fixed strain, stiffnesses are at fixed field, and piezoelectric constants are the proper ones. All are those of one domain, with no part from moving walls, hopping defects or a change of phase. Axes 1, 2 and 3 are x, y and z, which lie along or near each cell's a, b and c. In the polar phase a is the long axis, and c points along the polarisation as counted from the fluorite structure. The tetragonal phase has a cell like the fluorite's, and its fourfold axis is that of its largest shift, which is usually a. d33f is along the normal of the film, with the plane across it clamped. A mean is a third of the trace. Stiffnesses are the slopes of the stress in the strained state, and C13 is that of σ3. The effective polar frequency is that at which one vibration with all the Born charges' strength would give the ions' part of the permittivity. The shifts are means along axis 3, for a field or a strain along it, and linearity is tested only there. Coordinations are Hoppe's effective ones.", "known_errors": ["Mean errors of r²SCAN+rVV10 against measurements at room temperature, with marks that were set beforehand: monoclinic and polar fluorites' static permittivity, 17% on 4 values (mark 25%); bulk yttria-stabilised zirconia's static permittivity, 21% on 4 values (mark 20%) and 44% on 1 change with doping, which misses; doped tetragonal and cubic films' static permittivity, 41% on 6 values (mark 25%), which misses; yttria-stabilised zirconia's optical permittivity, 9% on 1 value (mark 10%).", "For HfO2 and its alloys alone, the sizes were off by these amounts: static permittivity −31 to +145% (8 values).", "For ZrO2 and its alloys alone, the sizes were off by these amounts: static permittivity −11 to +27% (6 values); optical permittivity +9% (1 value).", "Laboratories differ by up to about half on these permittivities. Stiffnesses, piezoelectric constants, strained films and uncompensated vacancies weren't checked against measurements.", "Against denser k-meshes, in one or two doped cells, the semilocal permittivities, stiffnesses and e33 moved by 0.2% at most, and the shears' e by under 2%, but the one k-point splits tetragonal HfO2's two equal principal values by up to 6%.", "In 16 polar cells VASP, along our DFT code's patterns of shifts, differed on average by 2.9% in the ions' part of ε33, 3.7% in e33 and 0.6% in C33.", "In 3 doped hafnias, the standard deviation between two or three quasi-random arrangements was 0 to 2% in the monoclinic phase's mean static permittivity, 1 to 5% in the polar one's, 18 to 39% in the tetragonal one's and 7 to 43% in e33.", "In 5 doped zirconias, the standard deviation between two or three quasi-random arrangements was 0 to 1% in the monoclinic phase's mean static permittivity, 1 to 10% in the polar one's, 2 to 7% in the tetragonal one's and 3 to 32% in e33."], "doubts": ["Some of these results are doubtful; see the notes after them."], "phases": {"polar orthorhombic (Pca2₁)": {"mean_static_permittivity": {"r²SCAN+rVV10": 26.6, "r²SCAN": 28.1, "PBEsol": 28.0, "LDA": 26.2}, "static_permittivity_normal_to_the_film": {"r²SCAN+rVV10": 29.1, "r²SCAN": 30.7, "PBEsol": 29.9, "LDA": 28.3}, "static_permittivity_11_22_33": {"r²SCAN+rVV10": [20.9, 29.9, 29.1], "r²SCAN": [21.2, 32.4, 30.7], "PBEsol": [22.3, 31.8, 29.9], "LDA": [21.4, 28.8, 28.3]}, "mean_optical_permittivity": {"r²SCAN+rVV10": 4.81, "r²SCAN": 4.78, "PBEsol": 5.25, "LDA": 5.26}, "e33_C_per_m2": {"r²SCAN+rVV10": -1.83, "r²SCAN": -1.92, "PBEsol": -1.8, "LDA": -1.86}, "e31_C_per_m2": {"r²SCAN+rVV10": -2.72, "r²SCAN": -3.35, "PBEsol": -2.67, "LDA": -2.06}, "e32_C_per_m2": {"r²SCAN+rVV10": -1.76, "r²SCAN": -1.92, "PBEsol": -1.75, "LDA": -1.63}, "e15_C_per_m2": {"r²SCAN+rVV10": -0.53, "r²SCAN": -0.67, "PBEsol": -0.56, "LDA": -0.43}, "e24_C_per_m2": {"r²SCAN+rVV10": 0.69, "r²SCAN": 0.59, "PBEsol": 0.72, "LDA": 0.8}, "d33f_pm_per_V": {"r²SCAN+rVV10": -5.11, "r²SCAN": -5.43, "PBEsol": -5.26, "LDA": -5.22}, "C11_C22_C33_GPa": {"r²SCAN+rVV10": [230, 358, 361], "r²SCAN": [179, 346, 353], "PBEsol": [227, 341, 345], "LDA": [280, 364, 361]}, "C23_C13_C12_GPa": {"r²SCAN+rVV10": [116, 74, 69], "r²SCAN": [110, 53, 48], "PBEsol": [113, 76, 69], "LDA": [122, 97, 92]}, "C44_C55_C66_GPa": {"r²SCAN+rVV10": [74, 47, 83], "r²SCAN": [73, 30, 75], "PBEsol": [69, 45, 80], "LDA": [73, 58, 91]}, "gap_eV": {"r²SCAN+rVV10": 3.89, "r²SCAN": 3.94, "PBEsol": 3.48, "LDA": 3.46, "HSE06": 5.01}, "lattice_constants_A": {"r²SCAN+rVV10": [5.348, 5.127, 5.004], "r²SCAN": [5.369, 5.139, 5.021], "PBEsol": [5.34, 5.123, 4.996], "LDA": [5.289, 5.085, 4.95]}, "what_explains_them_in_r²SCAN+rVV10": {"angles_deg": [90.1, 90.0, 90.0], "volume_per_cation_site_A3": 34.31, "density_g_per_cm3": 7.855, "by_element": {"Ga": {"coordination": 4.6, "bond_A": 1.951, "bader_charge_e": 1.99, "mean_born_charge_e": 3.45, "shift_against_O_pm_per_MV_per_cm": 0.99, "shift_against_O_pm_per_percent_of_strain": -1.35}, "Hf": {"coordination": 6.4, "bond_A": 2.134, "bader_charge_e": 2.73, "mean_born_charge_e": 5.21, "shift_against_O_pm_per_MV_per_cm": 1.07, "shift_against_O_pm_per_percent_of_strain": -1.22}, "Zr": {"coordination": 6.4, "bond_A": 2.144, "bader_charge_e": 2.69, "mean_born_charge_e": 5.28, "shift_against_O_pm_per_MV_per_cm": 1.09, "shift_against_O_pm_per_percent_of_strain": -1.28}, "O": {"coordination": 3.2, "bond_A": 2.128, "bader_charge_e": -1.35, "mean_born_charge_e": -2.61}}, "mean_stress_in_the_plane_GPa": 7.5, "anions'_mean_polar_shift_A": 0.223, "vacancies'_and_guest_anions'_sites": [{"what": "anion vacancy", "bonded_sites": ["Ga", "Zr", "Zr"], "nearest_dopant_A": 2.2}], "effective_polar_frequency_per_cm": 273, "ions'_part_of_the_permittivity_33": {"linear": 24.3, "between fields of ±1 MV/cm": 24.5}, "with_the_ions_clamped": {"e33_C_per_m2": 0.52, "C33_GPa": 419}, "ions'_part_of_e33_C_per_m2": {"linear": -2.35, "between strains of ±0.5%": -2.36}}}, "tetragonal (P4₂/nmc)": {"not_found": "It distorted past our own limits for counting it as that phase. It ended 0.43 Å rms from the pure tetragonal phase, with 9 atoms over 0.7 Å from its sites, and 30% of the way to the antipolar phase."}, "monoclinic (P2₁/c)": {"orientation": "It has its long axis (when stress-free) in the film's plane and its twofold axis in the film's plane.", "mean_static_permittivity": {"r²SCAN+rVV10": 18.4, "r²SCAN": 18.7, "PBEsol": 19.3, "LDA": 18.4}, "static_permittivity_normal_to_the_film": {"r²SCAN+rVV10": 20.6, "r²SCAN": 20.9, "PBEsol": 21.6, "LDA": 20.6}, "static_permittivity's_principal_values": {"r²SCAN+rVV10": [15.7, 18.8, 20.8], "r²SCAN": [16.0, 19.1, 21.2], "PBEsol": [16.4, 19.6, 21.7], "LDA": [15.6, 18.9, 20.7]}, "mean_optical_permittivity": {"r²SCAN+rVV10": 4.65, "r²SCAN": 4.62, "PBEsol": 5.05, "LDA": 5.06}, "gap_eV": {"r²SCAN+rVV10": 4.23, "r²SCAN": 4.29, "PBEsol": 3.7, "LDA": 3.67, "HSE06": 5.37}, "lattice_constants_A": {"r²SCAN+rVV10": [5.348, 5.127, 5.124], "r²SCAN": [5.369, 5.139, 5.137], "PBEsol": [5.34, 5.123, 5.121], "LDA": [5.289, 5.085, 5.078]}, "what_explains_them_in_r²SCAN+rVV10": {"angles_deg": [90.2, 99.4, 90.0], "volume_per_cation_site_A3": 34.66, "density_g_per_cm3": 7.774, "by_element": {"Ga": {"coordination": 5.0, "bond_A": 1.978, "bader_charge_e": 2.0, "mean_born_charge_e": 3.48, "shift_against_O_pm_per_MV_per_cm": 0.6}, "Hf": {"coordination": 6.6, "bond_A": 2.122, "bader_charge_e": 2.72, "mean_born_charge_e": 5.13, "shift_against_O_pm_per_MV_per_cm": 0.62}, "Zr": {"coordination": 6.5, "bond_A": 2.129, "bader_charge_e": 2.68, "mean_born_charge_e": 5.22, "shift_against_O_pm_per_MV_per_cm": 0.64}, "O": {"coordination": 3.3, "bond_A": 2.119, "bader_charge_e": -1.35, "mean_born_charge_e": -2.58}}, "mean_stress_in_the_plane_GPa": 0.4, "vacancies'_and_guest_anions'_sites": [{"what": "anion vacancy", "bonded_sites": ["Ga", "Hf", "Zr"], "nearest_dopant_A": 2.1}], "effective_polar_frequency_per_cm": 342, "ions'_part_of_the_permittivity_33": {"linear": 15.8, "between fields of ±1 MV/cm": 15.8}}}}, "changes": {"from": "Hf0.5Zr0.5O2 with Ga on 6.25% of the cation sites and compensating vacancies on 1.56% of the O sites, as a (001) film at 0% biaxial strain", "the polar phase's static permittivity normal to the film": {"r²SCAN+rVV10": 1.1, "r²SCAN": 2.0, "PBEsol": 1.0, "LDA": 0.2, "methods_agree_on_the_sign": "too close to tell"}, "the polar phase's e33, in C/m²": {"r²SCAN+rVV10": -0.6, "r²SCAN": -0.79, "PBEsol": -0.63, "LDA": -0.64, "methods_agree_on_the_sign": "yes"}, "the polar phase's d33 with its plane clamped, in pm/V": {"r²SCAN+rVV10": -2.0, "r²SCAN": -2.53, "PBEsol": -2.16, "LDA": -2.15, "methods_agree_on_the_sign": "yes"}}, "r²SCAN+rVV10_structure_of_the_polar_phase": {"cell_A": [[10.697, 0.0, 0.0], [0.0, 10.255, 0.0], [0.0, -0.026, 10.008]], "fractional_positions": {"Ga": "0.0004 0.9998 0.9922; 0.7719 0.5049 0.7333", "Hf": "0.9861 0.9928 0.5005; 0.0181 0.7647 0.2435; 0.9874 0.4945 0.4982; 0.0075 0.2540 0.7504; 0.7348 0.7547 0.5028; 0.7401 0.2630 0.5089; 0.5123 0.7509 0.7484; 0.5188 0.7524 0.2489; 0.4754 0.4910 0.0043; 0.4856 0.4925 0.5030; 0.5105 0.2546 0.7468; 0.2711 0.9920 0.2512; 0.2373 0.7548 0.0013; 0.2327 0.7576 0.5014; 0.2300 0.2533 0.0018", "Zr": "0.0122 0.7609 0.7553; 0.9783 0.4946 0.9957; 0.0164 0.2540 0.2506; 0.7641 0.9912 0.7533; 0.7616 0.9848 0.2596; 0.7337 0.7453 0.9849; 0.7668 0.4933 0.2545; 0.7253 0.2770 0.9846; 0.4912 0.9923 0.0015; 0.4861 0.9909 0.5040; 0.5217 0.2561 0.2552; 0.2634 0.9918 0.7558; 0.2594 0.4946 0.7496; 0.2636 0.4899 0.2553; 0.2361 0.2557 0.5036", "O": "0.8568 0.8551 0.8703; 0.8886 0.8604 0.6218; 0.8612 0.8525 0.3720; 0.9066 0.9067 0.1235; 0.9277 0.6004 0.8261; 0.8204 0.5920 0.5707; 0.9357 0.5945 0.3215; 0.8186 0.5959 0.0809; 0.8413 0.3799 0.8616; 0.8952 0.3557 0.6178; 0.8636 0.3594 0.3727; 0.8827 0.3448 0.1148; 0.9166 0.1072 0.8603; 0.8251 0.0984 0.5869; 0.9282 0.0944 0.3288; 0.6073 0.8825 0.8733; 0.6387 0.8906 0.6252; 0.6143 0.8897 0.3745; 0.6529 0.8811 0.1232; 0.6771 0.6440 0.8161; 0.5673 0.6594 0.5699; 0.6821 0.6553 0.3271; 0.5653 0.6535 0.0727; 0.5864 0.3731 0.8886; 0.6447 0.3953 0.6388; 0.6148 0.3888 0.3839; 0.6346 0.3959 0.1292; 0.6737 0.1511 0.8277; 0.5726 0.1590 0.5748; 0.6883 0.1552 0.3329; 0.5987 0.1416 0.0881; 0.3600 0.8575 0.8781; 0.3875 0.8566 0.6275; 0.3626 0.8571 0.3771; 0.4018 0.8617 0.1274; 0.4269 0.5926 0.8270; 0.3198 0.5934 0.5729; 0.4343 0.5899 0.3238; 0.3146 0.5911 0.0785; 0.3453 0.3624 0.8780; 0.3896 0.3607 0.6279; 0.3645 0.3579 0.3796; 0.3887 0.3522 0.1277; 0.4294 0.0947 0.8298; 0.3233 0.0940 0.5796; 0.4360 0.0920 0.3267; 0.3251 0.0943 0.0767; 0.1087 0.8963 0.8865; 0.1386 0.8907 0.6297; 0.1107 0.8913 0.3795; 0.1593 0.8749 0.1381; 0.1785 0.6587 0.8269; 0.0708 0.6551 0.5780; 0.1799 0.6565 0.3264; 0.0633 0.6598 0.0707; 0.0970 0.3844 0.8760; 0.1379 0.3880 0.6269; 0.1137 0.3892 0.3772; 0.1370 0.3873 0.1261; 0.1758 0.1552 0.8266; 0.0706 0.1504 0.5818; 0.1827 0.1535 0.3287; 0.0699 0.1452 0.0807"}}, "notes_on_the_results": {"doubts": ["The polar phase's softest strain has a modulus of 43 GPa in r²SCAN+rVV10, 27 GPa in r²SCAN, 41 GPa in PBEsol and 53 GPa in LDA, so the constants d that involve it are uncertain."]}, "run_times": ["one phase's search with PET-MAD, and its r²SCAN+rVV10 relaxations in our DFT code, 3 runs (95 atoms): 739 to 1,021 s each on 4 vCPUs (AMD EPYC).", "one phase's search with PET-MAD, and its r²SCAN+rVV10 relaxations in our DFT code, 3 runs (95 atoms): 730 to 1,269 s each on 8 vCPUs (AMD EPYC).", "one phase's r²SCAN+rVV10 relaxations in our DFT code as a clamped film, with starts and steps from PET-MAD, 3 runs (95 atoms): 186 to 347 s each on 8 vCPUs (AMD EPYC).", "r²SCAN+rVV10 relaxations and responses to fields and strains, for 2 phases, in our DFT code (95 atoms): 2,914 s on 16 vCPUs (AMD EPYC).", "the phases relaxed again in r²SCAN, in our DFT code, with steps from PET-MAD (95 atoms): 197 s on 8 vCPUs (AMD EPYC).", "r²SCAN relaxations and responses to fields and strains, for 2 phases, in our DFT code (95 atoms): 1,472 s on 16 vCPUs (Intel Xeon).", "the phases relaxed again in PBEsol, in our DFT code, with steps from PET-MAD (95 atoms): 139 s on 8 vCPUs (AMD EPYC).", "PBEsol relaxations and responses to fields and strains, for 2 phases, in our DFT code (95 atoms): 1,262 s on 16 vCPUs (AMD EPYC).", "the phases relaxed again in LDA, in our DFT code, with steps from PET-MAD (95 atoms): 231 s on 8 vCPUs (AMD EPYC).", "LDA relaxations and responses to fields and strains, for 2 phases, in our DFT code (95 atoms): 936 s on 16 vCPUs (AMD EPYC).", "HSE06 single points in our DFT code, with a search for lower electronic states (95 atoms): 20 s on one H200."]}